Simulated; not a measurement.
{"formula": "Ti2Nb2C3", "space_group": "C2/m", "property": "phonon spectrum", "method": {"name": "harmonic phonons by finite displacements in r²SCAN", "program": "The DFT code for the forces and phonopy 4.13 for the interpolation, with our own scripts for the force constants and sums", "known_error": "In our tests on crystals that r²SCAN makes metals without moments, the entropy at 298 K was typically 2% from the measured one and at worst 13% too low (13 crystals), the highest optical frequency at Γ, without any longitudinal shift, typically 4% and at worst 14% (14), and the zone's boundary wasn't tested."}, "notes": ["The force constants are from frozen waves at 14 distinct wavevectors, on a superlattice that is at least 10 Å across.", "The electrons are smeared by 0.15 eV, which weakens any anomaly that comes from the Fermi surface.", "The sums over the modes are given whether or not the crystal survives to each temperature, and leave out anharmonicity, thermal expansion and the electrons' part.", "The k-points can move a metal's low modes far: in our tests a denser mesh raised one by half in one metal, and made a large imaginary one real in another.", "An instability that the Fermi surface causes between the calculated wavevectors could be missed, as could a weak one to a uniform strain.", "The Debye temperature is that of a Debye spectrum with the same mean frequency, and can lie far from the usual one, which rests on the sound waves.", "The dispersion's lines are in the reciprocal axes of the conventional cell, and run from Γ up to the wave that doubles the primitive cell. A point with * is interpolated, which is least sure for the lowest branches, and can make a real mode imaginary.", "Wavevectors q are in the reciprocal axes of the conventional cell."], "structure": {"cell": {"a": 10.194, "b": 3.116, "c": 5.384, "beta": 99.59}, "sites": [["Ti", "4i", 0.3736, 0, 0.1106], ["Nb", "4i", 0.1313, 0, 0.3661], ["C", "2a", 0, 0, 0], ["C", "4i", 0.2501, 0, 0.7535]], "relaxed_in": "r²SCAN", "starting_structure": "a calculated one from the Alexandria database"}, "values": {"has_imaginary_modes": false, "highest_frequency_cm-1": 692, "optical_frequencies_at_gamma_cm-1": [188, 197, 241, 243, 244, 253, 314, 336, 374, 526, 562, 581, 587, 618, 618, 634, 659, 689], "frequencies_at_zone_boundary_cm-1": {"q = (0, 0, 1/2)": [112, 128, 137, 141, 200, 206, 233, 260, 261, 303, 308, 376, 524, 585, 587, 598, 607, 610, 630, 635, 677], "q = (1, 0, 0)": [112, 116, 174, 176, 180, 226, 236, 262, 268, 287, 313, 371, 511, 575, 583, 591, 618, 621, 626, 644, 672], "q = (1, 0, 1/2)": [118, 137, 176, 190, 197, 226, 243, 244, 266, 270, 315, 354, 516, 573, 582, 585, 619, 622, 623, 623, 677], "q = (1/2, 1/2, 0)": [177, 182, 203, 216, 235, 242, 278, 283, 305, 317, 331, 345, 533, 574, 585, 608, 614, 624, 639, 653, 669], "q = (1/2, 1/2, 1/2)": [183, 188, 194, 197, 231, 232, 276, 282, 308, 328, 338, 352, 515, 576, 581, 603, 611, 615, 641, 648, 679]}, "dispersion_cm-1": {"(ζ, 0, 0)": {"ζ = 0": [0, 0, 0, 188, 197, 241, 243, 244, 253, 314, 336, 374, 526, 562, 581, 587, 618, 618, 634, 659, 689], "ζ = 1/4*": [37, 38, 65, 190, 195, 237, 241, 243, 256, 312, 335, 373, 525, 558, 582, 590, 616, 618, 634, 662, 685], "ζ = 1/2": [71, 73, 122, 190, 193, 231, 238, 241, 260, 310, 327, 372, 519, 557, 583, 594, 614, 617, 633, 663, 675], "ζ = 3/4*": [99, 103, 159, 181, 190, 226, 237, 250, 262, 304, 314, 372, 514, 565, 583, 594, 616, 618, 630, 652, 672], "ζ = 1": [112, 116, 174, 176, 180, 226, 236, 262, 268, 287, 313, 371, 511, 575, 583, 591, 618, 621, 626, 644, 672]}, "(0, ζ, 0)": {"ζ = 0": [0, 0, 0, 188, 197, 241, 243, 244, 253, 314, 336, 374, 526, 562, 581, 587, 618, 618, 634, 659, 689], "ζ = 1/4*": [114, 127, 170, 208, 217, 243, 255, 280, 281, 309, 328, 349, 541, 570, 576, 595, 608, 615, 646, 656, 675], "ζ = 1/2": [176, 180, 203, 216, 229, 246, 277, 286, 300, 321, 328, 346, 534, 575, 579, 610, 618, 620, 641, 650, 667], "ζ = 3/4*": [156, 169, 172, 191, 225, 234, 255, 262, 296, 309, 319, 354, 527, 572, 580, 594, 614, 623, 638, 653, 663], "ζ = 1": [112, 116, 174, 176, 180, 226, 236, 262, 268, 287, 313, 371, 511, 575, 583, 591, 618, 621, 626, 644, 672]}, "(0, 0, ζ)": {"ζ = 0": [0, 0, 0, 188, 197, 241, 243, 244, 253, 314, 336, 374, 526, 562, 581, 587, 618, 618, 634, 659, 689], "ζ = 1/8*": [33, 34, 64, 185, 194, 232, 240, 252, 255, 312, 332, 374, 525, 565, 582, 590, 616, 617, 634, 652, 690], "ζ = 1/4*": [65, 69, 121, 173, 182, 224, 236, 257, 259, 310, 323, 375, 524, 573, 583, 598, 612, 612, 635, 639, 687], "ζ = 3/8*": [94, 102, 149, 162, 175, 217, 234, 259, 261, 308, 311, 375, 523, 582, 586, 601, 608, 608, 632, 635, 681], "ζ = 1/2": [112, 128, 137, 141, 200, 206, 233, 260, 261, 303, 308, 376, 524, 585, 587, 598, 607, 610, 630, 635, 677]}}, "density_of_states": {"bin_width_cm-1": 40, "percent_of_modes": [0, 0, 2, 4, 12, 9, 11, 9, 8, 1, 0, 0, 1, 4, 13, 15, 9, 1]}, "mean_frequency_cm-1": 398, "mean_frequency_by_element_cm-1": {"Ti": 293, "Nb": 214, "C": 592}, "debye_temperature_of_the_mean_frequency_K": 764, "widest_gap_cm-1": 135, "branch_groups": [{"branches": 12, "range_cm-1": [0, 376], "kinetic_energy_percent": {"Nb": 49, "Ti": 48}}, {"branches": 1, "range_cm-1": [511, 541], "kinetic_energy_percent": {"C": 93}}, {"branches": 8, "range_cm-1": [554, 692], "kinetic_energy_percent": {"C": 96}}], "zero_point_energy_meV_per_atom": 74.1, "vibrational_free_energy_meV_per_atom": {"50 K": 74, "100 K": 73, "200 K": 67, "298 K": 54, "600 K": -21, "1000 K": -174}, "vibrational_entropy_J_per_K_mol_atoms": {"50 K": 0.4, "100 K": 2.8, "200 K": 9.6, "298 K": 16.0, "600 K": 30.5, "1000 K": 42.6}, "isochoric_heat_capacity_J_per_K_mol_atoms": {"50 K": 1.4, "100 K": 6.1, "200 K": 13.7, "298 K": 18.1, "600 K": 22.8, "1000 K": 24.1}, "isochoric_specific_heat_at_298_K_J_per_g_K": 0.4, "mean_on_site_force_constant_N_per_m": {"Ti": 260, "Nb": 288, "C": 253}, "rms_displacement_along_one_axis_at_298_K_Å": {"Ti": 0.053, "Nb": 0.051, "C": 0.06}, "rms_displacement_along_one_axis_at_0_K_Å": {"Ti": 0.036, "Nb": 0.031, "C": 0.05}, "rms_displacement_by_axis_at_298_K_Å": {"Ti": {"a": 0.052, "b": 0.054, "c": 0.052}, "Nb": {"a": 0.053, "b": 0.051, "c": 0.05}, "C": {"a": 0.061, "b": 0.058, "c": 0.06}}}, "ground_state": {"method": "r²SCAN", "program": "dft", "energy_above_hull_meV_per_atom": 11, "magnetic_order": "none"}, "notes_on_the_results": {"notes": ["The zone's boundary is listed only where a wave doubles the cell. The softest mode there has 48% of its kinetic energy on Nb, 41% on Ti and 11% on C, and moves the atoms mostly along a. Ti moves furthest."]}, "run_times": {"this_property": ["r²SCAN single point (7 atoms, 1,024 k-points): 27 s on 4 vCPUs (Intel Xeon).", "r²SCAN single point, 134 runs: from 10 s (7 atoms, 1,024 k-points) to 3.5 min (28 atoms, 256 k-points) on 16 vCPUs, summing to 3.2 h.", "phonopy, phonon spectrum and thermal properties from given force constants (7 atoms): 3 s on 4 vCPUs (AMD EPYC).", "phonopy, phonon density of states from given force constants (7 atoms): 2 s on 4 vCPUs (AMD EPYC).", "phonopy, phonon dispersion from given force constants (7 atoms): 2 s on 4 vCPUs (AMD EPYC).", "Together these used 51 vCPU-hours."]}}